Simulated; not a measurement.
{"material": "amorphous SiO₂/largely crystalline HfO₂ with an oxide layer of 50% Tm and 50% Y", "family": "dipole layers between amorphous silica and largely crystalline hafnia", "design": {"dopant": "Y", "codopant": "Tm", "share": 50}, "added_cations_1e14_per_cm2": {"Tm": 3.63, "Y": 3.63}, "method": "Learned potentials made this structure. NEP89 quenched the two films, and PET-MAD relaxed them, and then, with every mass set to 25 u, melted the middle of the stack at 5000 K, held it at 3200 K for 4.5 ps, cooled it to 1400 K in 9 ps and then to 100 K, and relaxed it. r²SCAN in our DFT code at 500 eV (PAW, Γ point, dipole correction) then relaxed it for up to 12 steps, towards 0.12 eV/Å. Atoms tagged 0 stayed where the potentials put them, and those tagged 2 moved as one body. The undoped stacks' and crystalline oxides' values were calculated beforehand in our DFT code, with the same PAW files. A threshold shift is the vacuum step of a blank, which is the same stack with a layer of HfO₂, less this stack's. The learned potential is poor for open 4f shells, so it melted Lu in place of Tm, and only the DFT relaxation tells the two apart. There Tm is trivalent, with its 4f electrons held in the core, so their levels are left out of the gap.", "check_against_measurements": "This method missed its check: for six elements, differences between mean shifts were 0.32 V off, where 0.25 was allowed and predicting no change gives 0.44. That supports a large change's direction, and not its size. The other quantities are unchecked. No measured shift was compared for Tm. Measured with Y alone, in other stacks: −0.14 V for 0.1 nm of its oxide, and −0.22 V for 0.7 nm (Zheng et al., IEEE Transactions on Electron Devices, 2022).", "limits": "There is no silicon channel, gate metal or fixed charge, and the layer was put at the interface by hand. The potentials have no explicit long-range electrostatics. PET-MAD's energies favour large dipoles more than r²SCAN's do, so it probably exaggerates differences between layers. The slab's free faces can set its gap. The melt's height is fixed by an assumed volume for each oxide, which the added thickness mostly repeats.", "note": "This is one small glass. Its step scatters from glass to glass by 0.6 to 1.2 V, depending on the layer, so only the mean of many is a prediction. A state's shares are as our DFT code divides it among the atoms, and another division would give other shares.", "caution": "Some of these results are doubtful; see the notes after them.", "zero_of_the_shifts": "The blank only adds HfO₂ to HfO₂, which should shift nothing, yet its vacuum step lies 0.26 ± 0.05 V from that of the stack with no layer, for an unknown cause. So the zero of these shifts is unsure by about that much, and those from the blank were mostly more negative than the measured ones.", "threshold_shift_of_all_cells_V": {"mean": -0.305, "standard_error": 0.077, "cells": 127, "mean_from_the_stack_with_no_layer": -0.043}, "r2SCAN": {"vacuum_step_hafnia_less_silica_eV": -1.181, "slab_gap_eV": 4.097, "highest_filled_state_shares": {"O": 0.95, "Si": 0.0, "Hf": 0.04, "Tm": 0.0, "Y": 0.0}, "lowest_empty_state_shares": {"O": 0.51, "Si": 0.01, "Hf": 0.29, "Tm": 0.01, "Y": 0.18}, "threshold_shift_V": -0.184, "largest_force_left_eV_per_angstrom": 0.06, "dopants": {"Tm": {"effective_coordination_number": 4.74, "oxygen_bond_angstrom": 2.184, "share_of_its_oxygens_on_Si": 0.47, "share_of_its_oxygens_on_Hf": 0.53}, "Y": {"effective_coordination_number": 5.15, "oxygen_bond_angstrom": 2.246, "share_of_its_oxygens_on_Si": 0.45, "share_of_its_oxygens_on_Hf": 0.65}}, "Si_O_Si_bridges": 41, "oxygens_on_one_Si": 14, "O_O_bonds": 0}, "structure_from_the_learned_potentials": {"cell_angstrom": [10.5, 10.5, 29.0], "elements": "O O O O O Si Si O Si Si Si Si O O O O O O Si O O O Si O Si Si O Si Si O O O O O O Si O O O O Si O O O O Si Si Si O O O Si Si Si O O O O O O O Si O O O Si O O Si Si O O Hf O O O Hf Hf O O O O Hf O O Hf O O Hf O Hf O O O Hf O O O O O Hf Hf O O O O O O O Hf O O O O O O O Hf Hf Hf Hf O O O O O Hf O O Hf Hf O O Hf Hf O O Hf Hf O Hf Hf O O O O Tm O O O O Y O O Tm O O Y O Y O Tm Tm Y", "tags": "00011101110100101100001110110011101000110001010010101100001001111000111112211211212111211122221112222112222221121112112221112222221211211211122111111111111111111111", "positions_angstrom": [[0.65, 7.372, 8.551], [7.923, 1.244, 8.78], [8.606, 9.774, 5.767], [0.172, 3.661, 12.373], [3.361, 0.689, 10.379], [7.452, 7.06, 9.953], [7.054, 9.508, 6.21], [7.936, 5.754, 10.808], [8.234, 2.816, 9.147], [4.389, 3.976, 12.108], [3.577, 5.791, 7.142], [3.995, 8.37, 15.078], [9.646, 9.429, 8.075], [1.666, 3.479, 5.215], [8.774, 8.002, 10.024], [0.365, 2.667, 7.313], [0.882, 5.116, 10.312], [2.51, 7.032, 10.874], [6.63, 6.561, 6.945], [2.725, 1.775, 6.837], [2.504, 6.864, 6.543], [7.392, 6.573, 8.39], [9.65, 0.925, 15.048], [1.156, 0.77, 11.718], [7.268, 4.446, 11.437], [6.426, 0.661, 8.517], [5.826, 0.572, 10.0], [0.407, 3.629, 10.748], [10.016, 9.482, 6.507], [9.395, 3.806, 5.442], [1.651, 2.739, 10.239], [9.614, 3.083, 9.952], [4.696, 2.389, 11.809], [0.58, 0.2, 6.324], [10.322, 1.426, 16.448], [1.262, 1.297, 7.326], [8.175, 3.65, 7.755], [7.003, 2.709, 5.516], [7.133, 3.321, 10.256], [3.464, 4.625, 10.951], [0.353, 3.848, 6.166], [1.536, 0.612, 8.755], [5.041, 6.431, 7.234], [5.246, 9.336, 15.357], [3.737, 4.37, 6.396], [1.381, 8.082, 11.636], [5.783, 1.675, 5.825], [3.136, 2.977, 5.831], [5.799, 4.787, 11.994], [4.432, 2.27, 5.098], [5.347, 8.906, 18.106], [7.929, 3.869, 6.169], [2.439, 5.548, 10.127], [1.814, 1.123, 10.296], [6.676, 9.743, 7.783], [6.801, 7.912, 6.04], [5.627, 1.62, 7.46], [6.175, 0.134, 5.384], [3.624, 7.19, 16.147], [0.434, 5.36, 6.783], [0.163, 8.031, 6.09], [10.129, 8.435, 9.272], [0.595, 8.913, 10.478], [3.821, 4.191, 13.566], [4.779, 10.326, 12.345], [0.928, 6.899, 6.996], [2.892, 5.455, 8.574], [7.207, 5.324, 6.058], [4.752, 0.911, 11.142], [9.505, 3.664, 13.508], [0.377, 7.566, 12.774], [8.127, 4.008, 12.745], [8.53, 5.047, 19.771], [1.533, 0.094, 21.889], [10.277, 8.199, 23.899], [7.013, 6.501, 20.338], [6.792, 7.654, 18.783], [3.28, 1.511, 22.372], [3.114, 4.523, 16.261], [10.244, 1.245, 20.161], [6.782, 0.141, 23.844], [8.356, 8.888, 18.049], [10.278, 6.759, 22.375], [5.13, 3.538, 18.183], [6.812, 9.226, 20.125], [8.553, 10.297, 19.788], [5.029, 7.874, 22.085], [3.308, 9.234, 19.778], [10.262, 7.76, 18.329], [8.474, 10.335, 15.188], [5.03, 9.347, 23.474], [8.541, 5.345, 21.89], [3.28, 0.141, 23.845], [8.526, 7.871, 22.088], [1.576, 0.141, 16.395], [10.353, 7.164, 16.247], [5.241, 6.309, 18.428], [6.776, 8.2, 23.902], [5.029, 2.625, 22.082], [6.781, 5.39, 23.844], [5.03, 4.096, 23.472], [1.672, 10.417, 19.774], [8.482, 3.653, 18.098], [10.282, 5.39, 23.849], [3.28, 5.392, 23.847], [3.28, 8.201, 23.9], [8.541, 0.094, 21.89], [1.532, 5.344, 21.89], [10.282, 0.139, 23.847], [8.268, 5.702, 15.971], [8.381, 6.321, 18.026], [8.53, 2.622, 22.087], [0.975, 3.838, 17.732], [10.159, 6.529, 20.065], [2.866, 1.429, 15.819], [1.529, 7.872, 22.089], [3.228, 6.362, 20.229], [1.454, 5.074, 19.758], [3.278, 6.762, 22.374], [6.777, 6.761, 22.375], [1.53, 9.346, 23.475], [1.428, 9.122, 17.831], [5.557, 0.959, 17.975], [10.248, 3.907, 19.977], [5.034, 0.098, 21.889], [10.282, 2.95, 23.896], [8.53, 9.345, 23.474], [6.778, 2.951, 23.898], [1.533, 2.622, 22.085], [1.532, 4.096, 23.474], [10.152, 2.41, 18.439], [3.282, 2.95, 23.899], [8.378, 1.107, 18.239], [4.857, 4.89, 19.763], [6.779, 1.512, 22.374], [1.58, 1.241, 18.229], [6.775, 3.993, 20.075], [8.533, 4.096, 23.474], [5.037, 10.403, 19.728], [6.565, 4.925, 15.709], [6.788, 2.523, 18.656], [10.281, 1.509, 22.373], [5.031, 5.347, 21.888], [2.649, 9.322, 15.03], [3.042, 3.915, 19.549], [2.543, 9.0, 12.27], [4.617, 5.415, 15.082], [6.741, 1.281, 20.273], [1.43, 6.41, 18.185], [9.774, 4.653, 14.822], [3.364, 1.164, 20.24], [9.752, 8.325, 14.458], [9.324, 2.152, 14.08], [6.111, 7.677, 10.571], [3.161, 2.845, 17.561], [10.314, 9.229, 19.781], [4.398, 7.399, 13.791], [2.556, 0.365, 13.311], [7.964, 7.281, 14.956], [3.407, 7.614, 18.33], [0.439, 10.479, 14.561], [4.532, 8.197, 11.852], [1.221, 5.341, 16.282], [6.701, 10.089, 16.616]]}, "structure_after_r2SCAN": {"cell_angstrom": [10.5, 10.5, 29.0], "elements": "O O O O O Si Si O Si Si Si Si O O O O O O Si O O O Si O Si Si O Si Si O O O O O O Si O O O O Si O O O O Si Si Si O O O Si Si Si O O O O O O O Si O O O Si O O Si Si O O Hf O O O Hf Hf O O O O Hf O O Hf O O Hf O Hf O O O Hf O O O O O Hf Hf O O O O O O O Hf O O O O O O O Hf Hf Hf Hf O O O O O Hf O O Hf Hf O O Hf Hf O O Hf Hf O Hf Hf O O O O Tm O O O O Y O O Tm O O Y O Y O Tm Tm Y", "tags": "00011101110100101100001110110011101000110001010010101100001001111000111112211211212111211122221112222112222221121112112221112222221211211211122111111111111111111111", "positions_angstrom": [[0.65, 7.372, 8.551], [7.923, 1.244, 8.78], [8.606, 9.774, 5.767], [0.274, 3.491, 12.276], [3.471, 0.642, 10.185], [7.493, 7.028, 9.948], [7.054, 9.508, 6.21], [7.928, 5.739, 10.86], [8.256, 2.804, 9.13], [4.409, 3.892, 12.032], [3.577, 5.791, 7.142], [4.031, 8.025, 14.834], [9.646, 9.429, 8.075], [1.666, 3.479, 5.215], [8.81, 7.965, 10.024], [0.365, 2.667, 7.313], [0.921, 5.089, 10.317], [2.545, 7.044, 10.756], [6.63, 6.561, 6.945], [2.725, 1.775, 6.837], [2.504, 6.864, 6.543], [7.392, 6.573, 8.39], [9.685, 0.538, 14.755], [1.357, 0.832, 11.698], [7.296, 4.389, 11.444], [6.426, 0.661, 8.517], [5.925, 0.465, 10.018], [0.482, 3.568, 10.658], [10.016, 9.482, 6.507], [9.395, 3.806, 5.442], [1.76, 2.751, 10.116], [9.662, 3.04, 9.898], [4.748, 2.349, 11.646], [0.58, 0.2, 6.324], [10.342, 1.027, 16.165], [1.262, 1.297, 7.326], [8.175, 3.65, 7.755], [7.003, 2.709, 5.516], [7.149, 3.328, 10.217], [3.56, 4.667, 10.907], [0.353, 3.848, 6.166], [1.536, 0.612, 8.755], [5.041, 6.431, 7.234], [5.299, 8.977, 15.06], [3.737, 4.37, 6.396], [1.405, 8.036, 11.555], [5.783, 1.675, 5.825], [3.136, 2.977, 5.831], [5.848, 4.67, 12.104], [4.432, 2.27, 5.098], [5.42, 8.404, 17.806], [7.929, 3.869, 6.169], [2.466, 5.532, 10.112], [1.936, 1.135, 10.244], [6.676, 9.743, 7.783], [6.801, 7.912, 6.04], [5.627, 1.62, 7.46], [6.175, 0.134, 5.384], [3.707, 6.814, 15.877], [0.434, 5.36, 6.783], [0.163, 8.031, 6.09], [10.142, 8.444, 9.267], [0.609, 8.946, 10.461], [3.735, 3.952, 13.458], [4.754, 10.296, 12.288], [0.928, 6.899, 6.996], [2.892, 5.455, 8.574], [7.207, 5.324, 6.058], [4.789, 0.852, 11.068], [9.58, 3.331, 13.347], [0.417, 7.334, 12.592], [8.214, 3.834, 12.661], [8.617, 4.506, 19.47], [1.618, -0.49, 21.565], [10.362, 7.616, 23.575], [7.043, 5.925, 20.004], [6.864, 7.143, 18.484], [3.365, 0.927, 22.049], [3.265, 4.137, 16.112], [10.32, 0.694, 19.841], [6.867, -0.443, 23.52], [8.442, 8.381, 17.754], [10.363, 6.176, 22.052], [5.245, 3.044, 17.88], [6.889, 8.671, 19.826], [8.626, 9.763, 19.47], [5.114, 7.29, 21.762], [3.372, 8.703, 19.481], [10.34, 7.242, 18.054], [8.492, 9.963, 14.88], [5.115, 8.763, 23.15], [8.626, 4.762, 21.566], [3.364, -0.442, 23.521], [8.611, 7.288, 21.764], [1.578, -0.299, 16.143], [10.399, 6.711, 15.972], [5.323, 5.804, 18.072], [6.861, 7.616, 23.578], [5.114, 2.041, 21.758], [6.866, 4.806, 23.521], [5.115, 3.513, 23.149], [1.735, 9.879, 19.457], [8.57, 3.145, 17.813], [10.367, 4.807, 23.525], [3.365, 4.808, 23.523], [3.365, 7.618, 23.576], [8.626, -0.49, 21.566], [1.617, 4.76, 21.566], [10.367, -0.444, 23.523], [8.354, 5.275, 15.741], [8.48, 5.823, 17.764], [8.615, 2.039, 21.763], [1.078, 3.357, 17.449], [10.246, 5.974, 19.772], [2.792, 1.076, 15.487], [1.614, 7.288, 21.765], [3.325, 5.82, 19.91], [1.548, 4.535, 19.436], [3.363, 6.178, 22.05], [6.862, 6.177, 22.052], [1.615, 8.763, 23.151], [1.465, 8.66, 17.554], [5.613, 0.464, 17.665], [10.341, 3.367, 19.688], [5.119, -0.486, 21.565], [10.367, 2.366, 23.573], [8.615, 8.762, 23.151], [6.863, 2.367, 23.574], [1.618, 2.039, 21.761], [1.617, 3.512, 23.15], [10.237, 1.916, 18.152], [3.367, 2.366, 23.575], [8.45, 0.585, 17.93], [4.975, 4.387, 19.435], [6.864, 0.929, 22.05], [1.656, 0.765, 17.942], [6.872, 3.431, 19.792], [8.618, 3.512, 23.15], [5.104, 9.875, 19.41], [6.689, 4.423, 15.502], [6.878, 2.004, 18.361], [10.366, 0.925, 22.049], [5.116, 4.763, 21.564], [2.709, 8.984, 14.885], [3.152, 3.395, 19.26], [2.539, 8.936, 12.23], [4.751, 5.079, 14.934], [6.824, 0.718, 19.951], [1.506, 5.924, 17.892], [9.883, 4.218, 14.703], [3.454, 0.628, 19.902], [9.723, 7.954, 14.253], [9.388, 1.778, 13.782], [6.152, 7.666, 10.516], [3.267, 2.369, 17.292], [10.384, 8.681, 19.512], [4.386, 7.1, 13.518], [2.686, 0.283, 13.294], [7.947, 6.888, 14.796], [3.478, 7.103, 18.049], [0.458, 10.067, 14.312], [4.508, 8.135, 11.704], [1.334, 4.877, 15.985], [6.793, 9.612, 16.342]]}, "notes_on_the_results": {"known_limit": "Where our DFT code holds a lanthanide's 4f shell in the core, it uses pslibrary's PAW files with an added f projector. That projector was set by agreement with VASP, so a repeat in VASP isn't wholly independent. "}, "run_times": ["melt and quench of 2 cells with the learned potential PET-MAD, 64 runs (164 atoms): 2,358 to 5,002 s each on 4 vCPUs (AMD EPYC, Intel Xeon).", "r²SCAN relaxation in our DFT code, 128 runs (164 atoms): 153 to 1,364 s each on 16 vCPUs (AMD EPYC, Intel Xeon).", "HSE06 single point in our DFT code, 4 runs (164 atoms): 832 to 1,126 s each on 16 vCPUs (AMD EPYC, Intel Xeon)."]}